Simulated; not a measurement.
{"formula": "LaGaOS2", "space_group": "Pbcm", "property": "point defect", "of": {"defect": "Ho on La's site"}, "method": {"name": "HSE06 supercell at one k-point, with the atoms held where r²SCAN left them after a search in PBEsol, and corrected for its size, with the 4f electrons of Ho held in the core, as many as Ho³⁺ has", "program": "VASP 6.6.1, with our DFT code for the band gap and the permittivities, and pydefect 0.10.1 for the correction", "known_error": "This sort of defect wasn't checked systematically, but donors' levels deeper than 0.1 eV were 0.3 eV from measured ones on average, and anion vacancies' 0.5 eV; any level at which the 4f shell of Ho gains or loses an electron is missing, and so is any charge that needs one."}, "notes": ["Charges from +2 to −2 were calculated, in a supercell of 80 atoms whose images lie 11.6 Å apart. There, at one mean-value k-point, away from Γ, VASP relaxed 16 defect structures with PBEsol, and then, with r²SCAN, the best at each charge that the defect held. A relaxation stops, often at its first step in the second functional, once it is predicted to gain under 4 meV more in the first or 8 meV in the second, and that gain is counted. One that runs out of steps may have up to 50 meV left. The size correction (after Kumagai and Oba) uses a static permittivity of 16 to 33 by axis.", "An electron that might trap itself beside it wasn't sought.", "The remaining notes are on the crystal's structure and ground state.", "A real form can lie above another if it is made at high pressure or temperature. DFT can also misrank two forms, as r²SCAN puts rutile above anatase, and hcp Co above bcc.", "The gap in r²SCAN is typically 20 to 30% too narrow, by our tests."], "caution": "Some of these results are doubtful; see the notes after them.", "values": {"stable_charges": null, "transition_levels": null}, "structure": {"cell": {"a": 5.791, "b": 11.51, "c": 5.574}, "sites": [["La", "4d", 0.1501, 0.1075, 0.25], ["Ga", "4d", 0.4815, 0.8351, 0.25], ["O", "4c", 0.3758, 0.25, 0], ["S", "4d", 0.0999, 0.8452, 0.25], ["S", "4d", 0.3427, 0.5096, 0.25]], "relaxed_in": "r²SCAN", "starting_structure": "a calculated one from the Materials Project"}, "ground_state": {"method": "r²SCAN", "program": "our DFT code", "energy_above_hull_meV_per_atom": 13, "magnetic_order": "none"}, "notes_on_the_results": {"notes": ["VASP then ran HSE06 on two of the defect's structures and on the perfect cell, with the atoms held. Those are the states that were stable in r²SCAN or might become so, and the hybrid hasn't tested any other charge. The valence-band top is the perfect cell's highest level, moved by r²SCAN's step from its k-point to the true top, and the gap of 3.0 eV is HSE06's by our DFT code.", "Its levels in HSE06 aren't settled, since the study in r²SCAN, with self-interaction taken out, traps a hole on it, and the hybrid binds it less than that study does, and by under 0.6 eV if at all, on a structure from that study.", "Counting from the valence-band top, the study from r²SCAN's energies, in the same gap, has (+1/0) at 0.45 eV. That study's energy at a charge of +1 isn't plain r²SCAN's, whose self-interaction tends to spread a carrier. The trapped hole's energy is taken from its orbital, as calculated in the same structure without that carrier. Not all of that study's levels are settled.", "These further numbers aren't settled. By HSE06's own states, at +1 and 0, (+1/0) lies 0.28 eV above the valence-band top.", "The remaining notes are on the crystal's structure and ground state.", "The crystal lies 13 meV per atom above another structure of this formula, one built by analogy with a form of LaGaOSe₂, in space group Pca2_1."]}, "run_times": {"this_property": ["Our DFT code, r²SCAN single point (20 atoms, 24 k-points): 19 s on 4 vCPUs (Intel Xeon).", "Our DFT code, HSE06 single point with band energies (20 atoms, 24 k-points, bands at 3 k-points): 2.1 min on 16 vCPUs (AMD EPYC).", "Our DFT code, r²SCAN single point with band energies (20 atoms, 64 k-points, bands at 4 k-points): 35 s on 4 vCPUs (Intel Xeon).", "Our DFT code, r²SCAN DFPT Γ-point phonons, permittivity and Born charges with their ground state (20 atoms, 48 k-points, further k-points of its own for the field's response): 75 s on 16 vCPUs (AMD EPYC).", "pydefect, finite-size charge corrections, 22 runs: 2 to 7 s each on 4 vCPUs, summing to 67 s.", "Its runs, timed or not, include those on the perfect crystal, and the semilocal search for the defect's structures."]}}